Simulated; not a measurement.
{"formula": "La6PSe5", "space_group": "C2/m", "property": "optical response and colour of a metal", "method": {"name": "r²SCAN+rVV10", "program": "dft", "known_error": "In our tests on 21 metals, its reflectance near 633 nm missed the measured one by 4 percentage points in the median, but by 19 to 28 in copper, TiN and AuAl₂, and in an earlier test by 38 in VN."}, "notes": ["The spectrum is that of independent particles, without local fields or spin–orbit coupling. The free electrons' damping isn't calculated, but taken as 0.1 eV. The transitions between bands are smeared by 0.1 eV, and their lifetimes, which would smooth peaks and dips, are left out.", "A reflectance is a flat surface's at normal incidence, and the colour is that of its mirror reflection in daylight. They and ε are means over polarisations. The film is free-standing and has that mean ε, and the sunlight is AM1.5G. The sphere is far smaller than the wavelength, and a value for a range is a mean over photon energy. The dip is the lowest clear local minimum from 390 to 750 nm, and its place is only rough.", "r²SCAN+rVV10 misplaces the f levels of La, so the transitions from or to them are unreliable.", "The lowest plasmon is taken as the first energy at which ε₁ rises through zero with an ε₂ under 2, or under 5 if that zero is sharp. The strongest peak of energy loss can lie far higher."], "values": {"unscreened_plasma_energy_of_free_electrons_eV": 4.06, "least_unscreened_plasma_energy_over_polarisations_eV": 3.79, "polarisation_of_plasmon_and_onset": "in the direction in which the crystal conducts best", "lowest_plasmon_eV": 1.93, "interband_onset_eV": null, "width_of_clear_window_above_plasmon_eV": 0.0, "reflectance_percent": {"450 nm": 16, "550 nm": 13, "633 nm": 17, "650 nm": 23}, "permittivity_at_633_nm": {"ε1": 0.25, "ε2": 1.9}, "dip_in_reflectance": {"wavelength_nm": 590, "reflectance_percent": 11}, "interband_ε2": {"0.5 eV": 27, "0.75 eV": 6.6, "1 eV": 3.1, "1.25 eV": 1.8, "1.5 eV": 1.5, "2 eV": 1.7, "3 eV": 3.2, "5 eV": 6.9}, "colour_CIELAB": {"L*": 44, "a*": 3, "b*": -5, "C*": 6}, "sunlight_absorbed_by_an_opaque_piece_percent": 48, "daylight_through_a_10_nm_film_percent": 77, "width_of_hyperbolic_range_eV": 0.0, "absorption_of_a_small_sphere_in_water_um2_per_um3": {"400 to 700 nm": 19, "700 to 1350 nm": 29}, "mean_interband_ε2_from_800_to_2500_nm": 5.3}, "structure": {"cell": {"a": 7.444, "b": 12.905, "c": 7.43, "beta": 109.5}, "sites": [["La", "4i", 0.2416, 0, 0.7574], ["La", "8j", 0.242, 0.1609, 0.242], ["P", "2a", 0, 0, 0], ["Se", "2d", 0, 0.5, 0.5], ["Se", "4g", 0, 0.3334, 0], ["Se", "4h", 0, 0.1694, 0.5]], "relaxed_in": "r²SCAN+rVV10", "starting_structure": "a calculated one from the Alexandria database"}, "ground_state": {"method": "r²SCAN+rVV10", "program": "dft", "energy_above_hull_meV_per_atom": 0, "magnetic_order": "none"}, "notes_on_the_results": {"notes": ["The free electrons' plasma energy is 4.06 eV (4.3 at 5° from a, 4.1 along b and 3.8 nearly perpendicular to the ab plane). The plasmon is given for light polarised in the direction in which the crystal conducts best. With the transitions between bands, the lowest plasmon lies at 1.93 eV, where that polarisation's ε₁ rises through zero and ε₂, with the free electrons' part, is 1.8.", "Up to 8 eV, the mean ε₂ of the transitions between bands has local peaks of 3.2 at 2.9 eV and 8.9 at 5.3 eV. For light polarised in the direction in which the crystal conducts best, the ε₂ of the transitions between bands is already over 1 at 0.3 eV, the lowest energy that is looked at, so no onset is given. It is over 1 at the plasmon, so no clear window, in which it would stay under 1, opens there.", "Between 0.5 and 5 eV, a small sphere of it in water absorbs with its most prominent peak at 1.62 eV, where its cross-section for each volume is 88 μm² per μm³ and ε is −3.5 + 1.9i. The sphere's plasmon needs ε₁ near −3.5 and a small ε₂.", "From 7.20 eV to 7.51 eV, ε₁ is negative for one polarisation and positive for another, and that is the widest of several such stretches. But to count as hyperbolic it has to be larger in size than ε₂ in both, and no such range is 0.05 eV wide. Within that stretch it comes nearest at 7.37 eV, where ε is −0.50 + 6.9i at 17° from c and 0.47 + 6.6i along b."]}, "run_times": {"this_property": ["r²SCAN+rVV10 single point with independent-particle optics (12 atoms, 192 k-points, 243 bands, k·p interpolation between the k-points): 2.0 min on 16 vCPUs (AMD EPYC)."]}}